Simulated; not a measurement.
{"formula": "Pt5AlGe", "space_group": "P4/mmm", "property": "relaxed structure and formation energy", "method": {"name": "r²SCAN", "program": "our DFT code", "known_error": "On alloys and other crystals with few anions or none in our tests, it missed measured formation enthalpies by 0.05 eV per atom and volumes by 1.5% on average. Its competing phases and elements may have used one too. Put on one zero, their energies agreed within 0.13 meV per atom in nine of ten, but about one magnetic run in fifty ended in another state."}, "notes": ["A learned potential took the relaxation's first steps, and DFT finished it. No distortion of lower symmetry was looked for, except any that an order of spins or orbitals brings, so the crystal may be unstable against one.", "The values with spin–orbit coupling rest on a further run, with no atom moved. All the others leave it out. In our tests on six compounds, our DFT code and VASP differed by 0.01 eV per atom on average in the coupling's effect on the formation energy.", "The hull is built from a list of measured and predicted phases of these elements, in the same method. Most of those were relaxed by a learned potential and then loosely by DFT, which in a few left the potential's cell as it was.", "In our tests the cohesive energies of 22 transition metals missed by 0.4 eV per atom on average, and a compound carries its elements' errors in proportion.", "The states at the Fermi level are averaged over about 0.1 eV.", "A label such as Pt1 counts that element's sites, in the structure's order.", "The formation energy is relative to fcc Pt, fcc Al and diamond Ge.", "Our list of phases has no other structure of this formula, so none was compared."], "structure": {"cell": {"a": 3.928, "c": 7.048}, "sites": [["Pt", "1a", 0, 0, 0], ["Pt", "4i", 0, 0.5, 0.2743], ["Al", "1c", 0.5, 0.5, 0], ["Ge", "1b", 0, 0, 0.5]], "relaxed_in": "r²SCAN", "before_relaxation": {"source": "a calculated one from the Open Quantum Materials Database", "space_group": "P4/mmm", "cell": {"a": 3.961, "c": 7.106}, "sites": [["Pt", "1a", 0, 0, 0], ["Pt", "4i", 0, 0.5, 0.2741], ["Al", "1c", 0.5, 0.5, 0], ["Ge", "1b", 0, 0, 0.5]]}}, "values": {"formation_energy_eV_per_atom": -0.601, "energy_above_hull_meV_per_atom": 3, "cohesive_energy_eV_per_atom": 5.73, "band_gap_eV": 0.0, "states_at_fermi_level_per_eV_per_atom": 0.42, "unenhanced_sommerfeld_coefficient_mJ_per_K2_per_mol_of_atoms": 0.99, "density_g_per_cm3": 16.42, "volume_Å3_per_atom": 15.54, "magnetic_order": "none", "formation_energy_with_spin_orbit_eV_per_atom": -0.563, "band_gap_with_spin_orbit_eV": 0.0, "states_at_fermi_level_with_spin_orbit_per_eV_per_atom": 0.45, "dimensions_of_bonding": 3, "is_polar": false, "nearest_neighbours_Å": {"Pt–Ge": 2.53, "Pt–Al": 2.76, "Pt–Pt": 2.76}, "neighbours": {"Pt1": "8 Pt at 2.76 Å and 4 Al at 2.78 Å [cuboctahedron]", "Pt2": "2 Ge at 2.53 Å, 7 Pt (2 at 2.76, 4 at 2.78 and 1 at 3.18 Å) and 2 Al at 2.76 Å", "Al": "12 Pt (8 at 2.76 and 4 at 2.78 Å) [cuboctahedron]", "Ge": "8 Pt at 2.53 Å [cube]"}, "shortest_distances_of_other_pairs_Å": {"Al–Al": 3.93, "Ge–Ge": 3.93}, "lowest_mixture_of_other_formulas": [{"formula": "Pt3Al", "space_group": "P4/mbm", "share_of_atoms": 0.571, "formation_energy_eV_per_atom": -0.736, "structure_is_from": "the Materials Project"}, {"formula": "Pt2Ge", "space_group": "I4/mmm", "share_of_atoms": 0.429, "formation_energy_eV_per_atom": -0.428, "structure_is_by_analogy": true}], "energy_above_that_mixture_meV_per_atom": 3}, "notes_on_the_results": {"notes": ["The relaxed crystal is itself among the listed phases, one from OQMD.", "No lower state came from starting with parallel spins."]}, "run_times": {"relaxation_and_ground_state": ["The learned potential PET-MAD, first guess at the structure, which DFT may not use (7 atoms): 13 s on 4 vCPUs (AMD EPYC).", "Our DFT code, r²SCAN single point, 5 runs (7 atoms): from 4 s (96 k-points, spin-polarised) to 11 s (294 k-points, spin-polarised, light settings) on 4 vCPUs, summing to 39 s.", "Our DFT code, r²SCAN relaxation (7 atoms, 384 k-points, 6 steps): 19 s on 4 vCPUs (Intel Xeon Platinum 8488C).", "Our DFT code, r²SCAN single point with band energies (7 atoms, 392 k-points, bands at 205 k-points): 13 s on 4 vCPUs (Intel Xeon Platinum 8488C).", "Our DFT code, r²SCAN single point with density of states (7 atoms, 216 k-points, 1,728-point k-mesh for the density of states): 9 s on 4 vCPUs (AMD EPYC 9R45).", "Our DFT code, r²SCAN+SOC single point with density of states (7 atoms, 216 k-points, 1,728-point k-mesh for the density of states): 17 s on 16 vCPUs (AMD EPYC).", "Together these used 11 vCPU-minutes."]}}